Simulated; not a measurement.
{"formula": "Sc5SnSe4", "space_group": "I4/m", "property": "Mössbauer parameters", "of": {"nucleus": "119Sn"}, "method": {"name": "r²SCAN", "program": "dft", "known_error": "In our tests its isomer shifts missed 27 measured ones by 0.12 mm/s on average, and its splittings were typically a quarter off, and too large for tin(II)."}, "notes": ["The parameters are for atoms at rest. Velocities are for the γ ray of 23.87 keV. The splitting has the sign of eQVzz, for the excited level's tabulated quadrupole moment Q of −132 mb (Stone, IAEA, INDC(NDS)-0833, 2021).", "The isomer shift is against CaSnO₃ or SnO₂, from the density at the nucleus by a straight line that is fitted to the measured shifts of 27 sites. How well it ranks similar crystals hasn't been tested.", "Spin–orbit coupling is left out, which can move the gradients at and beside Sn. In our tests it moved some heavy elements' by next to nothing, and Bi's in Bi₂Se₃ by over half."], "values": {"sites": {"Sn": {"isomer_shift_mm_per_s": 1.9, "quadrupole_splitting_mm_per_s": -0.06, "Vzz_1e21_V_per_m2": 0.72, "asymmetry": 0, "Vzz_axis": "along c (towards a neighbouring Sc)"}}}, "structure": {"cell": {"a": 8.779, "c": 5.565}, "sites": [["Sc", "2a", 0, 0, 0], ["Sc", "8h", 0.1946, 0.3995, 0], ["Sn", "2b", 0, 0, 0.5], ["Se", "8h", 0.1018, 0.6992, 0]], "relaxed_in": "r²SCAN", "starting_structure": "a calculated one from the Alexandria database"}, "ground_state": {"method": "r²SCAN", "program": "dft", "energy_above_hull_meV_per_atom": 48, "magnetic_order": "none"}, "notes_on_the_results": {"notes": ["By Löwdin's projections, Sn's valence shell holds 1.44 s and 3.54 p electrons, of which the p orbital along the axis of Vzz holds 1.17 electrons, and the two across it 1.19 each on average. These counts move charge from anions to cations, so they compare only between sites with like neighbours, and to about 0.03 electron. In our tests an imbalance of under 0.2 electron followed the gradient poorly. In a few test crystals an s electron was worth about +3.6 mm/s of shift, and a p electron −0.4."]}, "run_times": {"this_property": ["r²SCAN single point with electric field gradients, 2 runs (10 atoms): 12 s (864 k-points) and 24 s (2,048 k-points) on 16 vCPUs (AMD EPYC).", "r²SCAN single point (10 atoms, 384 k-points): 32 s on 4 vCPUs (AMD EPYC).", "Together these used 12 vCPU-minutes."]}}